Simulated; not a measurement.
{"series": "the step X–H + H on an anion → bare X + H₂, in a cell of charge +1 (X is the site's own atom), at the dangling bonds in a stack of Al₂O₃ on In₀.₅Ga₀.₅As(110)", "what_changes": "the site", "about": "These values are gathered from the members' own records, and the series may have further members that aren't given here. A pair of members is compared in the methods that have both. The methods disagree on it if two put it in opposite orders, each by more than any stated margin, and it's otherwise too close to tell if one is within that margin. Signs are counted likewise. A percentage is null where the mean size is within the margin. Agreement between methods doesn't show that they're right.", "quantities": [{"quantity": "the reaction energy, in eV", "methods_and_checks": ["Plane-wave PAW DFT, with waves that fade out about a cutoff of 510 eV and end at 561, the one k-point (¼, ¼, ¼) and 0.01 eV of Gaussian smearing. A learned potential proposed each route, and r²SCAN and HSE06 each relaxed its ends and its elastic band, unless a member's note says otherwise. The other hybrids are single points on HSE06's path, and the other functionals on r²SCAN's. Each member has its own lowest route, so the partner atoms can differ, as well as what the series changes. A route has a start and an end. Each is this route's own local minimum, with the reactants or the products side by side, and their lowest form can lie well under it. A site alone was relaxed once from the clean stack's structure, with no search for lower forms. Against 10 measured activation energies of H₂'s reaction with dangling bonds and of the H's loss, with zero-point terms, HSE06 was 0.35 eV off on average (16% of their size). That missed our marks, but beat predicting no change between like cases. The others' mean misses were: HISS 0.36 eV (17%), r²SCAN 0.39 eV (18%). At the Si and Ge of a channel, its barriers counted from H₂ in the gas were on average 0.33 eV too low (21%), and its energies to free an H atom 0.48 eV too high (18%). Some of the measured barriers count from H₂ dissolved in the oxide, which could move that first error by 0.1 eV (6%) either way. Those are all in Si, SiGe, SiC or SiO₂, and no other material's, passivant's or step's energy was checked. For Al₂O₃ on In₀.₅Ga₀.₅As(110), the HSE06 barrier for holes from In₀.₅Ga₀.₅As into amorphous Al₂O₃, as a mean over its interfaces, is 1.04 eV (39%) over one laboratory's measurement. For Al₂O₃ on In₀.₅Ga₀.₅As(110), the HSE06 barrier for electrons from the valence edge of In₀.₅Ga₀.₅As into amorphous Al₂O₃, as a mean over its interfaces, is 1.63 eV (48%) under the median of 2 laboratories' measurements. On Al₂O₃ on In₀.₅Ga₀.₅As(110): Its faces' As was allowed to bond to the film's metal but not to O, which sets a large dipole. Six As and two Ga atoms there are threefold. In HSE06 the film's bands, and probably its defects' levels with them, lie 1.5 eV lower against the channel than on a cation-terminated (001) face, and the barrier for electrons is 1.2 eV in place of 2.8. Measured barriers are nearer the latter."], "members": [{"member": "a dangling bond on Ga, backed by three As, at H110, 1.2 Å into the In₀.₅Ga₀.₅As from interface 1, the upper (110) face of In₀.₅Ga₀.₅As under Al₂O₃", "note": "In HSE06 and r²SCAN the program warned that an end may lie above its minimum, which would make the barrier from it too low. In r²SCAN another route's end, with the products placed otherwise, lies 0.27 eV under this one's, so the barrier from there is that much higher.", "HSE06": 1.07, "HISS": 1.12, "r²SCAN": 1.01}, {"member": "a dangling bond on Ga, backed by three As, at H118, 0.8 Å into the In₀.₅Ga₀.₅As from interface 2, the lower (110) face of In₀.₅Ga₀.₅As under Al₂O₃", "note": "In r²SCAN the program warned that an end may lie above its minimum, which would make the barrier from it too low. In r²SCAN the path dips at least 0.06 eV under its start on that side of the top, so the barrier from that dip is higher.", "r²SCAN": -0.01}]}]}